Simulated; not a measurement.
{"formula": "SrNiSn3", "space_group": "Cmmm", "property": "optical response and colour of a metal", "method": {"name": "r²SCAN", "program": "dft", "known_error": "In our tests on 21 metals, its reflectance near 633 nm missed the measured one by 4 percentage points in the median, but by 19 to 28 in copper, TiN and AuAl₂, and in an earlier test by 38 in VN."}, "notes": ["The spectrum is that of independent particles, without local fields or spin–orbit coupling. The free electrons' damping isn't calculated, but taken as 0.1 eV. The transitions between bands are smeared by 0.1 eV, and their lifetimes, which would smooth peaks and dips, are left out.", "A reflectance is a flat surface's at normal incidence, and the colour is that of its mirror reflection in daylight. They and ε are means over polarisations. The film is free-standing and has that mean ε, and the sunlight is AM1.5G. The sphere is far smaller than the wavelength, and a value for a range is a mean over photon energy. The dip is the lowest clear local minimum from 390 to 750 nm, and its place is only rough.", "The lowest plasmon is taken as the first energy at which ε₁ rises through zero with an ε₂ under 2, or under 5 if that zero is sharp. The strongest peak of energy loss can lie far higher. Over 8 eV ε₁ often grazes zero, so the plasmon can be many eV wide, and another zero could have counted. Its energy hasn't been tested against measurement."], "structure": {"cell": {"a": 4.531, "b": 24.213, "c": 4.579}, "sites": [["Sr", "4i", 0, 0.1686, 0], ["Ni", "4j", 0, 0.3911, 0.5], ["Sn", "4i", 0, 0.4408, 0], ["Sn", "4j", 0, 0.0594, 0.5], ["Sn", "4j", 0, 0.2865, 0.5]], "relaxed_in": "r²SCAN", "starting_structure": "a calculated one from the Alexandria database"}, "values": {"unscreened_plasma_energy_of_free_electrons_eV": 3.99, "least_unscreened_plasma_energy_over_polarisations_eV": 2.52, "polarisation_of_plasmon_and_onset": "along c", "lowest_plasmon_eV": 12.82, "interband_onset_eV": null, "reflectance_percent": {"450 nm": 50, "550 nm": 51, "633 nm": 50, "650 nm": 50}, "permittivity_at_633_nm": {"ε1": 4.1, "ε2": 19}, "dip_in_reflectance": {"wavelength_nm": 400, "reflectance_percent": 47}, "interband_ε2": {"0.5 eV": 40, "0.75 eV": 25, "1 eV": 21, "1.25 eV": 18, "1.5 eV": 16, "2 eV": 19, "3 eV": 13, "5 eV": 6.4}, "colour_CIELAB": {"L*": 76, "a*": -1, "b*": 1, "C*": 2}, "sunlight_absorbed_by_an_opaque_piece_percent": 46, "daylight_through_a_10_nm_film_percent": 24, "width_of_hyperbolic_range_eV": 0.0, "absorption_of_a_small_sphere_in_water_um2_per_um3": {"400 to 700 nm": 16, "700 to 1350 nm": 6.9}, "mean_interband_ε2_from_800_to_2500_nm": 23}, "ground_state": {"method": "r²SCAN", "program": "dft", "energy_above_hull_meV_per_atom": 2, "magnetic_order": "none"}, "notes_on_the_results": {"notes": ["The free electrons' plasma energy is 3.99 eV (4.3 along a, 2.5 along b and 4.8 along c). The plasmon is given for light polarised along c, where the crystal conducts best. That polarisation's ε₁ first rises through zero at 1.38 eV, but with an ε₂ of 15 that is too damped to count as a plasmon. The lowest zero that is sharp, or has little loss, is the plasmon at 12.82 eV.", "For light polarised along c, the ε₂ of the transitions between bands is already over 1 at 0.3 eV, the lowest energy that is looked at, so no onset is given. A clear window, in which it stays under 1 just above the plasmon, is looked for only where the plasmon lies under 5 eV.", "At 633 nm, depending on the polarisation, it reflects 50% along a, 53% along b and 47% along c, a contrast of 6 points.", "The absorption of a small sphere of it in water has no strong, clear peak between 0.5 and 5 eV, but rises to 79 μm² per μm³ by 5 eV. The sphere's plasmon needs ε₁ near −3.5 and a small ε₂.", "From 0.70 eV to 1.45 eV, ε₁ is negative for one polarisation and positive for another, and that is the widest of several such stretches. But to count as hyperbolic it has to be larger in size than ε₂ in both, and no such range is 0.05 eV wide. Within that stretch it comes nearest at 1.19 eV, where ε is −6.4 + 21i along a, 6.5 + 22i along b and −3.6 + 16i along c."]}, "run_times": {"this_property": ["r²SCAN single point with independent-particle optics (10 atoms, 240 k-points, 162 bands, k·p interpolation between the k-points): 3.0 min on 4 vCPUs (AMD EPYC)."]}}